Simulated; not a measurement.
{"formula": "Nb5Si3B", "space_group": "P6_3/mcm", "property": "surface energy and work function", "of": {"face": "(1 0 -1 0)", "termination": "Si, with Nb at 0.46 Å beneath it as cut"}, "method": {"name": "r²SCAN on a slab", "program": "dft", "known_error": "In our r²SCAN tests, work functions were 0.2 eV too low on average and up to 0.7 (37 faces of 16 crystals), and five elements' mean surface energies within 21% of measurement; compounds' are untested."}, "notes": ["The surface stress is rough: in our test on one face of a metal, it went from 0.8 to 1.9 N/m with the mesh and the thickness.", "The cut breaks 29.9 Nb–Si (2.67 to 2.68 Å) and 19.9 Nb–Nb (3.21 Å) bonds per nm², for the two new faces together.", "The slab is bare and stoichiometric. A learned potential (PET-OMat) chose its cut and starting positions, from which r²SCAN relaxed it. A reconstruction may have been missed, and no other thickness was tried."], "values": {"surface_energy_J_per_m2": 2.33, "work_function_eV": 4.63, "tensile_surface_stress_averaged_over_directions_N_per_m": 4.1, "outer_atoms_move_out_from_slab_middle_A": {"Si": -0.02}}, "structure": {"cell": {"a": 7.639, "c": 5.262}, "sites": [["Nb", "4d", "1/3", "2/3", 0], ["Nb", "6g", 0.2473, 0, 0.25], ["Si", "6g", 0.5978, 0, 0.25], ["B", "2b", 0, 0, 0]], "relaxed_in": "r²SCAN", "starting_structure": "a calculated one from the Materials Project", "slab": {"atoms": 36, "thickness_A": 13.2, "surface_cell": {"a": 5.26, "b": 7.64, "gamma": 90.0}}}, "ground_state": {"method": "r²SCAN", "program": "dft", "energy_above_hull_meV_per_atom": 0, "magnetic_order": "none"}, "run_times": {"this_property": ["The learned potential PET-OMat, first guess at the structure, which DFT may not use (18 atoms): 9 s on 4 vCPUs (Intel Xeon).", "The learned potential PET-OMat, screening and relaxations of candidate slabs, 3 runs (at most 112 atoms): from 66 s (1 face) to 4.2 min (11 faces) on 16 vCPUs, summing to 6.7 min.", "r²SCAN relaxation in a fixed cell (36 atoms, 35 k-points, cell with vacuum, 4 steps): 49 s on 4 vCPUs (AMD EPYC 9R45).", "r²SCAN relaxation in a fixed cell (72 atoms, 15 k-points, cell with vacuum, 7 steps): 74 s on 16 vCPUs (AMD EPYC).", "r²SCAN single point, 3 runs: from 83 s (36 atoms, 88 k-points, cell with vacuum) to 3.3 min (36 atoms, 520 k-points) on 4 vCPUs, summing to 6.8 min.", "r²SCAN single point (72 atoms, 40 k-points, cell with vacuum): 5 s on one H100 GPU.", "r²SCAN relaxation in a fixed cell, 3 runs (cell with vacuum): from 23 s (36 atoms, 25 k-points, 5 steps) to 3.1 min (108 atoms, 12 k-points, 10 steps) on 16 vCPUs (AMD EPYC), summing to 5.4 min.", "r²SCAN single point, 6 runs: from 12 s (18 atoms, 832 k-points) to 1.8 min (54 atoms, 48 k-points, cell with vacuum) on 16 vCPUs (AMD EPYC), summing to 6.2 min.", "Together these used 5.7 vCPU-hours and 5 s of an H100.", "These runs were for 5 cuts of its faces together."]}}